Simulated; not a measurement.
{"formula": "Cd3Te2S", "space_group": "P3m1", "property": "Raman spectrum", "method": {"name": "harmonic modes at Γ, from force constants by displacements in r²SCAN+rVV10, and Born charges and Raman tensors by perturbation theory in r²SCAN, with Placzek's formula for a powder's areas at 532 nm and 300 K, off resonance", "program": "The DFT code, with our own scripts for the modes, their symmetries and their areas", "known_error": "In our tests on 40 insulators, half of 110 measured Raman lines were met within 1.4%, and nine in ten within 7%."}, "notes": ["Strongest means of largest area. Widths aren't calculated, and a narrow line may stand taller.", "Only a few kinds of bond are examined in naming a mode's motion, so it may also stretch others.", "Stability away from Γ wasn't calculated.", "The values leave out spin–orbit coupling.", "The remaining notes are on the crystal's structure and ground state.", "The ground state's two gaps alone don't show whether spin–orbit coupling has inverted the bands.", "Without spin–orbit coupling, a narrow gap in r²SCAN+rVV10 of a compound of Sb, Te, Hg or Tl can be too wide as well as too narrow.", "With spin–orbit coupling a gap in r²SCAN+rVV10 is usually too narrow, unless the bands are inverted, so it needn't be nearer the real one than the gap without."], "caution": "Some of these results are doubtful; see the notes after them.", "structure": {"cell": {"a": 4.448, "c": 10.931}, "sites": [["Cd", "1a", 0, 0, 0], ["Cd", "1b", "1/3", "2/3", 0.356], ["Cd", "1c", "2/3", "1/3", 0.6456], ["Te", "1a", 0, 0, 0.7436], ["Te", "1b", "1/3", "2/3", 0.0978], ["S", "1c", "2/3", "1/3", 0.4141]], "relaxed_in": "r²SCAN+rVV10", "starting_structure": "a calculated one from the Alexandria database"}, "values": {"lines_allowed_by_symmetry": 10, "strongest_line_cm-1": null, "strongest_line_percent_of_area": null, "strongest_line_efficiency_1e-9_per_cm_per_sr": null, "total_efficiency_1e-9_per_cm_per_sr": null, "lines": [{"frequency_cm-1": 24, "symmetry": "E", "area_percent_of_strongest": null, "kinetic_energy_and_motion": "Cd 53%, Te 46%"}, {"frequency_cm-1": 32, "symmetry": "E", "area_percent_of_strongest": null, "kinetic_energy_and_motion": "Cd 75%"}, {"frequency_cm-1": 94, "symmetry": "A1", "area_percent_of_strongest": null, "kinetic_energy_and_motion": "Cd 58%, Te 41%"}, {"frequency_cm-1": 107, "symmetry": "A1", "area_percent_of_strongest": null, "kinetic_energy_and_motion": "Cd 82%"}, {"frequency_cm-1": 149, "symmetry": "E", "area_percent_of_strongest": null, "kinetic_energy_and_motion": "Cd 52%, Te 48%"}, {"frequency_cm-1": 150, "symmetry": "A1", "area_percent_of_strongest": null, "kinetic_energy_and_motion": "Te 53%, Cd 46%"}, {"frequency_cm-1": 151, "symmetry": "E", "area_percent_of_strongest": null, "kinetic_energy_and_motion": "Te 51%, Cd 49%"}, {"frequency_cm-1": 160, "symmetry": "A1", "area_percent_of_strongest": null, "kinetic_energy_and_motion": "Te 53%, Cd 47%"}, {"frequency_cm-1": 193, "symmetry": "E", "area_percent_of_strongest": null, "kinetic_energy_and_motion": "S 82%, Cd 17%; stretches Cd–S"}, {"frequency_cm-1": 267, "symmetry": "A1", "area_percent_of_strongest": null, "kinetic_energy_and_motion": "S 85%; stretches Cd–S"}], "optical_modes_by_where_symmetry_allows_them": {"Raman and infrared": "5A1 + 5E"}, "mean_electronic_permittivity": 7.12}, "ground_state": {"method": "r²SCAN+rVV10", "program": "dft", "energy_above_hull_meV_per_atom": 45, "magnetic_order": "none"}, "notes_on_the_results": {"notes": ["In r²SCAN+rVV10 the least direct gap is only 0.55 eV, under our limit of 0.7 eV, below which a response of third order depends strongly on the gap, and may not be converged. So the lines' areas are unsettled, and nothing that rests on them counts as a value.", "Its lines under 50 cm⁻¹ aren't counted among the strongest, in the shares or in the efficiencies. They lie close to the laser's own line, and their areas go nearly as the inverse square of an unsure frequency. As calculated, and in percent of the strongest line above 50 cm⁻¹, those areas are 8 at 24 and 11 at 32 cm⁻¹.", "By the unsettled areas, the line of largest area above 50 cm⁻¹, at 94 cm⁻¹ and of symmetry A1, has an efficiency of 1924 × 10⁻⁹ per cm and steradian, and 47% of the area of all the transverse lines above 50 cm⁻¹. Together, they have 4081 × 10⁻⁹ per cm and steradian.", "In the vibration at 94 cm⁻¹, with the largest move of an atom taken as 0.1 Å, the first-order changes of length include +0.03 Å for Cd–S (2.53 to 2.65 Å long) and −0.05 to 0.00 Å for Cd–Te (2.78 to 2.82 Å long, and changing most at 2.80).", "With a least direct gap of only 0.55 eV in r²SCAN+rVV10, the Raman strengths are rough, and in our test a gap of 1.2 eV gave ZnO the wrong strongest line. They grow fast as a gap narrows, so any error in the gap shows in them, and a laser of 2.33 eV that is near the real gap, or above it, gives other strengths, by resonance.", "Polar modes are given at their transverse frequencies, with only the Raman area that is scattered within about 15 cm⁻¹ of those. Their longitudinal and oblique waves scatter at other frequencies, up to 284 cm⁻¹, and are left out of the lines, the total and the shares."]}, "run_times": {"this_property": ["r²SCAN+rVV10 finite-difference Γ-point phonons with their ground state (6 atoms, 243 k-points): 3.1 min on 4 vCPUs (Intel Xeon 6975P-C).", "r²SCAN DFPT permittivity and Born charges with their ground state (6 atoms, 243 k-points, further k-points of its own for the field's response): 2.4 min on 4 vCPUs (Intel Xeon 6975P-C).", "r²SCAN DFPT Raman tensors and χ⁽²⁾ with their ground state (6 atoms, 75 k-points, 980-point k-mesh for the density and further k-points of its own for the field's response): 7.5 min on 16 vCPUs (AMD EPYC).", "Together these used 2.4 vCPU-hours."]}}